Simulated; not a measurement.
{"formula": "NbV2Ga", "space_group": "P4/mmm", "property": "electric field gradients and quadrupole couplings", "method": {"name": "r²SCAN", "program": "dft", "known_error": "In our tests on 74 crystals, none a known magnet or with a U, 83 quadrupole couplings lay typically 10% from the measured ones, but small ones can be far off, and in four salts with nearly degenerate d orbitals Fe's Mössbauer splittings were mostly 1.6 to 3 times too large."}, "notes": ["The gradients are for atoms at rest. Vzz is the tensor's principal value of largest size. A coupling is the size of eQVzz/h, for the isotope's tabulated quadrupole moment Q (Stone, IAEA, INDC(NDS)-0833, 2021).", "The gradients are those of the magnetic state, whose order, uneven filling of the orbitals or slight distortion can give a site a gradient or an asymmetry that the structure's symmetry forbids. Where it makes a site's atoms differ, the largest is given. An NQR line leaves out the hyperfine field of that order, which would split it.", "The remaining notes are on the crystal's structure and ground state.", "r²SCAN can give a metal moments that are too large, or that the real one lacks, and can choose the wrong order.", "r²SCAN's large moments on V made several metals' volumes over 5% too large in our tests."], "caution": "Some of these results are doubtful; see the notes after them.", "values": {"sites": {"Nb": {"Vzz_1e21_V_per_m2": 4.25, "asymmetry": 0.0, "isotope": "93Nb", "quadrupole_coupling_size_MHz": 32.9, "highest_NQR_line_MHz": 5.48}, "V": {"Vzz_1e21_V_per_m2": -3.05, "asymmetry": 0.0, "isotope": "51V", "quadrupole_coupling_size_MHz": 3.83, "highest_NQR_line_MHz": 0.822}, "Ga": {"Vzz_1e21_V_per_m2": -5.61, "asymmetry": 0.0, "Vzz_axis": "along c (towards a neighbouring Nb)", "isotope": "69Ga", "quadrupole_coupling_size_MHz": 23.2, "highest_NQR_line_MHz": 11.6}}}, "structure": {"cell": {"a": 3.22, "c": 5.905}, "sites": [["Nb", "1a", 0, 0, 0], ["V", "2h", 0.5, 0.5, 0.2507], ["Ga", "1b", 0, 0, 0.5]], "relaxed_in": "r²SCAN", "starting_structure": "a calculated one from the Alexandria database"}, "ground_state": {"method": "r²SCAN", "program": "dft", "energy_above_hull_meV_per_atom": 85, "magnetic_order": "antiferromagnetic"}, "notes_on_the_results": {"notes": ["By Löwdin's projections, Ga's p orbital along the axis of Vzz holds 0.99 electrons, and the two across it 0.85 each on average. These counts move charge from anions to cations, so they compare only between sites with like neighbours, and to about 0.03 electron. In our tests an imbalance of under 0.2 electron followed the gradient poorly.", "At Nb and V, a coarser mesh of k-points may change the gradient by up to a quarter, or by 0.04 × 10²¹ V/m² where it is small."]}, "run_times": {"this_property": ["r²SCAN single point with electric field gradients, 2 runs (8 atoms, spin-polarised): 29 s (1,536 k-points) and 42 s (3,240 k-points) on 16 vCPUs (Intel Xeon).", "r²SCAN single point (8 atoms, 720 k-points, spin-polarised): 69 s on 4 vCPUs (Intel Xeon).", "Together these used 24 vCPU-minutes."]}}